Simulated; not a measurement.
{"formula": "Sb8Se3", "space_group": "R-3m", "property": "plasma frequency and Fermi velocity", "method": {"name": "r²SCAN+rVV10", "program": "The DFT code and BoltzTraP2 26.3.1", "known_error": "In our tests on 28 metals, its plasma frequencies missed the measured ones by 13% in the median and were mostly too high, most of all in the magnets Fe and FeSn, at 1.7 and 2.6 times the measured."}, "caution": "Some of these results are doubtful; see the notes after them.", "values": {"plasma_frequency_eV": null, "rms_fermi_velocity_1e5_m_per_s": null, "resistivity_times_mean_free_path_1e-16_ohm_m2": null}, "structure": {"cell": {"a": 4.208, "c": 62.908}, "sites": [["Sb", "6c", 0, 0, 0.0906], ["Sb", "6c", 0, 0, 0.179], ["Sb", "6c", 0, 0, 0.3614], ["Sb", "6c", 0, 0, 0.4488], ["Se", "3a", 0, 0, 0], ["Se", "6c", 0, 0, 0.2819]], "relaxed_in": "r²SCAN+rVV10", "starting_structure": "a calculated one from the Alexandria database"}, "ground_state": {"method": "r²SCAN+rVV10", "program": "dft", "energy_above_hull_meV_per_atom": 19, "magnetic_order": "none"}, "notes_on_the_results": {"notes": ["The sums over the Fermi surface are at 300 K, without spin–orbit coupling. The plasma frequency is Drude's, unscreened. All electrons are taken to have one mean free path λ, which isn't calculated. Correlations that make electrons heavier are left out. The figures below failed a check, so they are only a guide, and aren't given as values.", "The plasma frequency is 1.19 eV in the ab plane and 1.00 along c, with a root mean square of 1.13. The root-mean-square velocity is 5.13 × 10⁵ m/s.", "The resistivity times λ is 203 × 10⁻¹⁶ Ω m² in the ab plane and 249 along c, with a harmonic mean of 216.", "These figures aren't quite converged: between the two densest k-meshes that were used, the lowest, the middle and the highest plasma frequency differ by 0.02, 0.08 and 0.08 eV, and their root mean square by 5%.", "These figures fail our check of the slopes at some points, where the interpolated ones are about 11% too shallow.", "The remaining notes are on the crystal's structure and ground state.", "The ground state's bands, in r²SCAN+rVV10, touch or overlap only slightly, and that functional can close a real gap."]}, "run_times": {"this_property": ["r²SCAN+rVV10 single point with band energies, 22 runs (11 atoms, 100 k-points): from 7 s (bands at 88 k-points) to 95 s (bands at 1,776 k-points) on 16 vCPUs (AMD EPYC), summing to 19 min.", "BoltzTraP2, band interpolation and Boltzmann transport, 5 runs (11 atoms, 5 bands): from 2 s (32 irreducible k-points) to 13 s (1,500 irreducible k-points) on 4 vCPUs, summing to 28 s.", "BoltzTraP2, band interpolation and Boltzmann transport, 2 runs (11 atoms, 5 bands): 69 s (4,296 irreducible k-points) and 17 min (14,204 irreducible k-points) on 32 vCPUs.", "Together these used 15 vCPU-hours."]}}